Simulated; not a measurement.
{"formula": "C5H4O4N2", "space_group": "P2_1", "property": "band gap", "method": {"name": "HSE06, without phonons or spin–orbit coupling, but for the values that name the coupling", "program": "dft", "known_error": ""}, "notes": ["HSE06's band edges were sought on its k-mesh, at points where the ground state's bands lie at or near their edges, and where its own levels pointed to a narrower gap. So a place that symmetry doesn't fix is usually taken from those bands, and is only rough.", "Coordinates of k are in the reciprocal axes of the conventional cell."], "values": {"band_gap_eV": 2.82, "gap_type": "indirect", "valence_top_at": "zone-boundary point k = (0, 0, 0.5)", "conduction_bottom_at": "near k = (0.5, 0.42, −0.5)", "least_direct_gap_eV": 2.93, "least_direct_gap_at": "near k = (0.42, 0.3, −0.25)", "band_gap_with_spin_orbit_eV": 2.82}, "structure": {"cell": {"a": 6.27, "b": 4.582, "c": 10.293, "beta": 93.55}, "sites": [["C", "2a", 0.0301, 0, 0.2907], ["C", "2a", 0.0535, 0.2789, 0.6326], ["C", "2a", 0.1366, 0.5965, 0.7918], ["C", "2a", 0.1433, 0.8268, 0.8851], ["C", "2a", 0.2649, 0.2576, 0.6737], ["H", "2a", 0.0308, 0.6496, 0.4413], ["H", "2a", -0.0052, 0.9422, 0.8987], ["H", "2a", 0.1919, 0.081, 0.2945], ["H", "2a", 0.4432, 0.2119, 0.0473], ["O", "2a", 0.2957, 0.1317, 0.0282], ["O", "2a", 0.3192, 0.4471, 0.7704], ["O", "2a", 0.3682, 0.883, 0.5515], ["O", "2a", 0.4035, 0.5585, 0.2996], ["N", "2a", 0.3196, 0.9015, 0.9465], ["N", "2a", 0.4211, 0.0557, 0.6397]], "relaxed_in": "r²SCAN+rVV10", "starting_structure": "a measured one from the Crystallography Open Database"}, "ground_state": {"method": "r²SCAN+rVV10", "program": "dft", "energy_above_hull_meV_per_atom": 588, "band_gap_eV": 2.06, "magnetic_order": "none"}, "notes_on_the_results": {"notes": ["Spin–orbit coupling doesn't change the gap in r²SCAN on this structure, and so is taken not to change HSE06's.", "The remaining notes are on the crystal's structure and ground state.", "Its volume ends 8% smaller than in the measured structure from which it began. The calculation leaves out thermal and zero-point expansion."]}, "run_times": {"this_property": ["HSE06 single point with band energies (30 atoms, 32 k-points, bands at 7 k-points): 39 s on 16 vCPUs (Intel Xeon).", "r²SCAN single point (30 atoms, 36 k-points): 13 s on 4 vCPUs (Intel Xeon).", "r²SCAN single point (30 atoms, 120 k-points): 14 s on 16 vCPUs (Intel Xeon).", "r²SCAN single point with band energies, 3 runs (30 atoms, 36 k-points): from 5 s (bands at 15 k-points) to 14 s (bands at 65 k-points) on 16 vCPUs, summing to 32 s.", "r²SCAN+SOC single point with band energies (30 atoms, 36 k-points, with a search for the band edges over many further k-points): 82 s on 16 vCPUs (Intel Xeon).", "Together these used 45 vCPU-minutes.", "Of these, the runs added for a study of the band edges with spin–orbit coupling (methods run: r²SCAN, r²SCAN+SOC) used 35 vCPU-minutes.", "A calculation may also rest on runs that weren't added for it."]}}